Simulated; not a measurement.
{"formula": "Ti3Fe", "space_group": "Cmcm", "property": "altermagnetism and spin splitting", "method": {"name": "r²SCAN", "program": "dft", "known_error": "Its classing of a given order agreed with a second analysis for all 137 antiferromagnets in our tests, so it is as sure as the calculated order and structure."}, "notes": ["The remaining notes are on the crystal's structure and ground state.", "r²SCAN puts the magnetic metals Cr, Fe and Co too low in energy beside many of their compounds, so one that has been made can seem unstable, most of all where that element is among its competing phases.", "r²SCAN can give a metal moments that are too large, or that the real one lacks, and can choose the wrong order."], "structure": {"cell": {"a": 3.013, "b": 10.16, "c": 8.173}, "sites": [["Ti", "4c", 0, 0.0645, 0.25], ["Ti", "8f", 0, 0.366, 0.0583], ["Fe", "4c", 0, 0.7602, 0.25]], "relaxed_in": "r²SCAN", "starting_structure": "a calculated one from the Alexandria database"}, "values": {"is_altermagnet": false, "largest_spin_moment_within_a_sphere_μB": 1.37}, "ground_state": {"method": "r²SCAN", "program": "dft", "energy_above_hull_meV_per_atom": 98, "magnetic_order": "antiferromagnetic"}, "notes_on_the_results": {"notes": ["In the calculated order, spins are parallel out to 3.01 Å, and opposed in all of the Fe–Fe pairs at 4.36 Å and in all at 5.30 Å. The real crystal's pattern can be another.", "It isn't an altermagnet, since a translation takes one spin's atoms to the other's, which makes the two spins' bands the same at every k-point. None of the orders that were searched is one.", "The remaining notes are on the crystal's structure and ground state.", "Another structure of this formula, one from Alexandria in space group Immm, lies 62 meV per atom below the crystal."]}}